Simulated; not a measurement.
{"material": "amorphous SiO₂/largely crystalline HfO₂ with an oxide layer of 50% Ba and 50% Nd", "family": "dipole layers between amorphous silica and largely crystalline hafnia", "design": {"dopant": "Ba", "codopant": "Nd", "share": 50}, "added_cations_1e14_per_cm2": {"Ba": 3.63, "Nd": 3.63}, "method": "Learned potentials made this structure. NEP89 quenched the two films, and PET-MAD relaxed them, and then, with every mass set to 25 u, melted the middle of the stack at 5000 K, held it at 3200 K for 4.5 ps, cooled it to 1400 K in 9 ps and then to 100 K, and relaxed it. r²SCAN in our DFT code at 500 eV (PAW, Γ point, dipole correction) then relaxed it for up to 12 steps, towards 0.12 eV/Å. Atoms tagged 0 stayed where the potentials put them, and those tagged 2 moved as one body. The undoped stacks' and crystalline oxides' values were calculated beforehand in our DFT code, with the same PAW files. A threshold shift is the vacuum step of a blank, which is the same stack with a layer of HfO₂, less this stack's. The learned potential is poor for open 4f shells, so it melted La in place of Nd, and only the DFT relaxation tells the two apart. There Nd is trivalent, with its 4f electrons held in the core, so their levels are left out of the gap.", "check_against_measurements": "This method missed its check: for six elements, differences between mean shifts were 0.32 V off, where 0.25 was allowed and predicting no change gives 0.44. That supports a large change's direction, and not its size. The other quantities are unchecked. No measured shift was compared for Ba. No measured shift was compared for Nd.", "limits": "There is no silicon channel, gate metal or fixed charge, and the layer was put at the interface by hand. The potentials have no explicit long-range electrostatics. PET-MAD's energies favour large dipoles more than r²SCAN's do, so it probably exaggerates differences between layers. The slab's free faces can set its gap. The melt's height is fixed by an assumed volume for each oxide, which the added thickness mostly repeats.", "note": "This is one small glass. Its step scatters from glass to glass by 0.6 to 1.2 V, depending on the layer, so only the mean of many is a prediction. A state's shares are as our DFT code divides it among the atoms, and another division would give other shares.", "caution": "Some of these results are doubtful; see the notes after them.", "zero_of_the_shifts": "The blank only adds HfO₂ to HfO₂, which should shift nothing, yet its vacuum step lies 0.26 ± 0.05 V from that of the stack with no layer, for an unknown cause. So the zero of these shifts is unsure by about that much, and those from the blank were mostly more negative than the measured ones.", "threshold_shift_of_all_cells_V": {"mean": -1.04, "standard_error": 0.076, "cells": 128, "mean_from_the_stack_with_no_layer": -0.775}, "r2SCAN": {"vacuum_step_hafnia_less_silica_eV": 1.032, "slab_gap_eV": 3.106, "highest_filled_state_shares": {"O": 0.94, "Si": 0.0, "Hf": 0.05, "Nd": 0.0, "Ba": 0.01}, "lowest_empty_state_shares": {"O": 0.71, "Si": 0.21, "Hf": 0.01, "Nd": 0.04, "Ba": 0.04}, "threshold_shift_V": -2.087, "largest_force_left_eV_per_angstrom": 0.095, "dopants": {"Ba": {"effective_coordination_number": 4.74, "oxygen_bond_angstrom": 2.645, "share_of_its_oxygens_on_Si": 0.11, "share_of_its_oxygens_on_Hf": 0.78}, "Nd": {"effective_coordination_number": 5.03, "oxygen_bond_angstrom": 2.363, "share_of_its_oxygens_on_Si": 0.24, "share_of_its_oxygens_on_Hf": 0.65}}, "Si_O_Si_bridges": 46, "oxygens_on_one_Si": 4, "O_O_bonds": 0}, "structure_from_the_learned_potentials": {"cell_angstrom": [10.5, 10.5, 30.0], "elements": "O Si O O O Si Si Si Si O O Si O O Si O O Si O O O Si O O O O O Si Si Si O O O O O Si O Si O Si O O O Si Si O O O Si Si O O Si O Si O O O O O O Si O O Si O O O O O O Si Hf O O Hf O Hf O Hf O O Hf O Hf O O O O O Hf Hf Hf O O Hf O O O Hf O Hf O Hf O O O O Hf Hf Hf Hf O Hf O O O Hf O O O O O Hf O Hf O O O O Hf O O O O Hf O O O O O Hf O O Nd O O Ba Ba Nd Ba O Nd O O O Nd O O Ba O O", "tags": "000101101000011110101101111000110100010111000001100111101000011001010111222211211122221111112221221122221111221112222112212122111112211121222211111111111111111111", "positions_angstrom": [[9.705, 2.914, 5.487], [5.353, 4.503, 6.897], [2.316, 9.972, 6.011], [6.157, 3.796, 10.811], [0.91, 6.389, 7.827], [9.158, 6.044, 12.11], [5.974, 0.231, 11.723], [0.956, 6.766, 6.228], [1.502, 7.11, 11.864], [6.154, 0.969, 8.093], [7.594, 1.298, 5.925], [10.492, 2.656, 8.637], [0.578, 3.699, 7.541], [7.877, 8.69, 10.337], [4.918, 2.756, 11.035], [1.497, 7.229, 10.249], [1.911, 10.19, 10.623], [9.18, 1.547, 6.263], [5.217, 10.156, 10.377], [6.654, 5.392, 6.518], [1.237, 3.481, 11.872], [2.244, 10.029, 12.235], [1.204, 1.643, 9.015], [3.568, 0.092, 12.847], [7.936, 6.419, 13.039], [7.447, 0.627, 11.049], [9.336, 4.428, 12.287], [7.882, 5.614, 7.523], [3.874, 9.891, 6.548], [2.011, 6.292, 9.013], [0.048, 6.804, 12.518], [6.387, 6.36, 10.13], [5.508, 2.968, 6.38], [2.42, 5.789, 12.224], [10.183, 0.298, 5.914], [0.75, 9.684, 6.477], [4.953, 0.424, 5.845], [7.777, 7.182, 9.794], [9.308, 1.839, 7.862], [2.407, 4.437, 11.3], [9.86, 0.032, 10.026], [3.753, 3.664, 11.692], [0.666, 5.363, 5.405], [6.073, 1.426, 6.527], [3.725, 6.947, 6.71], [9.153, 5.271, 6.679], [5.13, 4.514, 8.518], [2.236, 4.834, 9.742], [10.162, 3.232, 11.587], [10.303, 4.247, 6.22], [4.221, 5.457, 6.253], [9.908, 3.274, 10.007], [0.884, 0.096, 9.442], [9.197, 9.785, 12.392], [6.316, 4.815, 9.583], [3.804, 10.355, 8.112], [9.659, 1.913, 12.342], [2.442, 7.147, 5.774], [4.506, 8.368, 6.473], [0.769, 9.697, 8.11], [0.193, 8.203, 6.011], [8.602, 10.038, 10.864], [6.128, 9.792, 12.984], [7.91, 7.113, 8.174], [4.909, 0.551, 9.062], [2.113, 8.408, 12.548], [7.689, 4.542, 8.745], [4.401, 1.982, 9.723], [3.37, 6.848, 8.307], [9.322, 8.405, 18.567], [8.975, 6.373, 10.53], [9.986, 0.541, 13.166], [0.865, 6.438, 24.157], [0.857, 2.436, 22.589], [0.865, 4.961, 22.773], [4.363, 1.184, 24.169], [7.827, 10.365, 19.802], [3.172, 10.049, 19.22], [2.615, 5.287, 24.589], [0.785, 2.664, 20.46], [3.772, 3.28, 18.529], [7.861, 2.663, 18.728], [6.113, 3.847, 23.063], [6.115, 0.036, 24.595], [0.862, 1.181, 24.169], [7.861, 10.214, 22.775], [6.238, 1.516, 15.376], [2.285, 1.358, 19.787], [4.093, 8.344, 18.668], [1.161, 9.201, 19.088], [4.277, 7.438, 20.488], [4.24, 2.462, 20.374], [7.864, 6.437, 24.159], [4.36, 7.685, 22.581], [0.863, 10.216, 22.767], [9.68, 1.746, 16.336], [2.612, 2.478, 24.543], [7.858, 2.437, 22.583], [0.836, 6.357, 18.65], [9.872, 10.317, 19.12], [6.116, 7.727, 24.537], [7.863, 1.186, 24.167], [4.364, 10.212, 22.78], [2.613, 3.845, 23.067], [9.531, 3.63, 20.9], [0.341, 1.206, 17.966], [4.795, 0.789, 19.503], [2.9, 5.81, 17.004], [6.113, 9.099, 23.065], [9.612, 9.102, 23.053], [7.817, 8.862, 17.254], [2.553, 5.169, 18.948], [3.696, 2.29, 16.034], [4.364, 6.432, 24.164], [2.607, 7.73, 24.534], [9.606, 2.481, 24.545], [7.859, 7.687, 22.574], [0.622, 7.52, 20.341], [2.897, 9.0, 20.967], [9.614, 5.292, 24.587], [4.363, 4.961, 22.774], [8.559, 3.287, 16.117], [9.614, 7.732, 24.524], [2.249, 2.033, 17.51], [4.36, 2.433, 22.584], [2.612, 9.098, 23.059], [2.86, 0.078, 17.244], [1.008, 2.587, 15.936], [9.304, 6.612, 20.508], [8.668, 0.167, 17.271], [7.958, 8.152, 20.341], [9.615, 0.037, 24.585], [6.114, 5.286, 24.587], [9.892, 1.193, 20.573], [6.037, 8.467, 20.969], [7.907, 1.897, 20.479], [2.609, 0.035, 24.588], [7.013, 7.462, 18.55], [7.863, 4.964, 22.772], [0.866, 7.686, 22.57], [6.11, 2.478, 24.538], [9.612, 3.849, 23.068], [6.106, 3.091, 20.828], [9.751, 9.064, 20.981], [4.548, 0.249, 15.091], [1.04, 0.234, 13.082], [8.939, 8.035, 15.871], [9.097, 4.996, 18.574], [1.014, 8.034, 16.816], [5.972, 2.781, 17.254], [2.747, 4.243, 14.958], [5.788, 4.734, 16.043], [5.142, 6.654, 17.213], [2.417, 6.46, 20.575], [9.411, 0.604, 14.634], [2.59, 3.702, 20.95], [7.69, 8.487, 14.06], [6.207, 8.728, 15.937], [5.486, 1.752, 12.156], [7.185, 3.65, 14.078], [4.572, 5.781, 19.337], [1.132, 3.645, 18.686]]}, "structure_after_r2SCAN": {"cell_angstrom": [10.5, 10.5, 30.0], "elements": "O Si O O O Si Si Si Si O O Si O O Si O O Si O O O Si O O O O O Si Si Si O O O O O Si O Si O Si O O O Si Si O O O Si Si O O Si O Si O O O O O O Si O O Si O O O O O O Si Hf O O Hf O Hf O Hf O O Hf O Hf O O O O O Hf Hf Hf O O Hf O O O Hf O Hf O Hf O O O O Hf Hf Hf Hf O Hf O O O Hf O O O O O Hf O Hf O O O O Hf O O O O Hf O O O O O Hf O O Nd O O Ba Ba Nd Ba O Nd O O O Nd O O Ba O O", "tags": "000101101000011110101101111000110100010111000001100111101000011001010111222211211122221111112221221122221111221112222112212122111112211121222211111111111111111111", "positions_angstrom": [[9.705, 2.914, 5.487], [5.353, 4.503, 6.897], [2.316, 9.972, 6.011], [6.202, 3.729, 10.779], [0.91, 6.389, 7.827], [9.161, 5.983, 12.062], [5.929, 0.18, 11.721], [0.956, 6.766, 6.228], [1.475, 7.09, 11.857], [6.154, 0.969, 8.093], [7.594, 1.298, 5.925], [10.492, 2.656, 8.637], [0.578, 3.699, 7.541], [7.885, 8.644, 10.367], [4.934, 2.736, 11.025], [1.493, 7.227, 10.238], [1.859, 10.194, 10.666], [9.18, 1.547, 6.263], [5.189, 10.127, 10.353], [6.654, 5.392, 6.518], [1.311, 3.369, 11.77], [2.205, 9.998, 12.286], [1.204, 1.643, 9.015], [3.547, 0.041, 12.872], [7.866, 6.343, 12.881], [7.406, 0.585, 11.049], [9.445, 4.393, 12.288], [7.882, 5.614, 7.523], [3.874, 9.891, 6.548], [2.011, 6.292, 9.013], [0.004, 6.824, 12.485], [6.397, 6.336, 10.127], [5.508, 2.968, 6.38], [2.361, 5.747, 12.203], [10.183, 0.298, 5.914], [0.75, 9.684, 6.477], [4.953, 0.424, 5.845], [7.798, 7.147, 9.805], [9.308, 1.839, 7.862], [2.425, 4.416, 11.266], [9.817, 0.004, 10.0], [3.815, 3.717, 11.649], [0.666, 5.363, 5.405], [6.073, 1.426, 6.527], [3.725, 6.947, 6.71], [9.153, 5.271, 6.679], [5.13, 4.514, 8.518], [2.25, 4.829, 9.707], [10.217, 3.189, 11.553], [10.303, 4.247, 6.22], [4.221, 5.457, 6.253], [9.908, 3.307, 9.977], [0.856, 0.092, 9.465], [9.159, 9.761, 12.412], [6.322, 4.794, 9.591], [3.804, 10.355, 8.112], [9.723, 1.829, 12.21], [2.442, 7.147, 5.774], [4.506, 8.368, 6.473], [0.769, 9.697, 8.11], [0.193, 8.203, 6.011], [8.584, 10.015, 10.889], [6.079, 9.722, 12.955], [7.91, 7.113, 8.174], [4.909, 0.551, 9.062], [2.118, 8.364, 12.551], [7.689, 4.542, 8.745], [4.395, 1.977, 9.709], [3.37, 6.848, 8.307], [9.418, 7.976, 18.3], [9.009, 6.298, 10.468], [9.947, 0.533, 13.194], [0.939, 6.068, 23.832], [0.931, 2.065, 22.264], [0.939, 4.591, 22.448], [4.437, 0.814, 23.844], [7.898, 9.917, 19.392], [3.255, 9.674, 18.862], [2.689, 4.917, 24.264], [0.816, 2.232, 20.098], [3.814, 2.994, 18.26], [8.189, 2.083, 18.252], [6.187, 3.477, 22.738], [6.189, -0.335, 24.271], [0.936, 0.81, 23.844], [7.935, 9.844, 22.45], [6.378, 1.16, 15.446], [2.438, 0.963, 19.594], [4.218, 8.005, 18.34], [1.26, 8.832, 18.783], [4.374, 7.103, 20.188], [4.253, 2.064, 20.062], [7.938, 6.066, 23.835], [4.434, 7.314, 22.257], [0.937, 9.846, 22.443], [9.616, 1.654, 16.465], [2.686, 2.107, 24.219], [7.932, 2.067, 22.259], [0.912, 6.01, 18.365], [10.001, 9.919, 18.904], [6.19, 7.356, 24.212], [7.936, 0.815, 23.843], [4.438, 9.842, 22.456], [2.687, 3.475, 22.743], [9.553, 3.203, 20.518], [0.399, 1.081, 18.075], [4.844, 0.528, 18.891], [3.018, 5.573, 16.746], [6.187, 8.728, 22.74], [9.686, 8.731, 22.729], [7.898, 8.572, 17.094], [2.645, 4.852, 18.682], [3.793, 1.922, 15.868], [4.438, 6.061, 23.839], [2.681, 7.359, 24.21], [9.68, 2.111, 24.22], [7.933, 7.316, 22.25], [0.703, 7.137, 20.058], [3.014, 8.672, 20.629], [9.688, 4.922, 24.262], [4.436, 4.59, 22.449], [8.702, 3.31, 15.982], [9.688, 7.362, 24.2], [2.289, 1.711, 17.276], [4.434, 2.063, 22.259], [2.686, 8.728, 22.735], [2.792, -0.303, 16.905], [1.002, 2.251, 15.841], [9.409, 6.223, 20.276], [9.05, -0.28, 16.998], [8.038, 7.744, 20.069], [9.688, -0.333, 24.26], [6.188, 4.915, 24.263], [9.917, 0.741, 20.424], [6.117, 8.126, 20.653], [8.03, 1.511, 20.14], [2.683, -0.335, 24.263], [7.119, 7.036, 18.273], [7.937, 4.594, 22.447], [0.94, 7.316, 22.246], [6.184, 2.108, 24.214], [9.685, 3.479, 22.743], [6.207, 2.621, 20.317], [9.83, 8.674, 20.669], [4.612, -0.071, 15.082], [0.987, 0.128, 13.16], [8.934, 7.775, 15.621], [9.146, 4.724, 18.3], [1.023, 7.677, 16.513], [5.941, 2.487, 17.179], [3.079, 3.97, 14.821], [5.679, 4.351, 15.797], [5.249, 6.335, 16.984], [2.522, 6.122, 20.289], [9.254, 0.779, 14.569], [2.648, 3.332, 20.629], [7.65, 8.333, 13.924], [6.215, 8.43, 15.765], [5.443, 1.705, 12.142], [7.315, 3.279, 14.043], [4.704, 5.447, 19.048], [1.244, 3.359, 18.416]]}, "notes_on_the_results": {"known_limit": "Where our DFT code holds a lanthanide's 4f shell in the core, it uses pslibrary's PAW files with an added f projector. That projector was set by agreement with VASP, so a repeat in VASP isn't wholly independent. "}, "run_times": ["melt and quench of 2 cells with the learned potential PET-MAD, 64 runs (162 atoms): 2,136 to 4,537 s each on 4 vCPUs (AMD EPYC, Intel Xeon).", "r²SCAN relaxation in our DFT code, 128 runs (162 atoms): 134 to 1,223 s each on 16 vCPUs (AMD EPYC, Intel Xeon).", "HSE06 single point in our DFT code, 4 runs (162 atoms): 414 to 756 s each on 16 vCPUs (AMD EPYC, Intel Xeon)."]}